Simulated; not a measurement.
{"material": "amorphous SiO₂/largely crystalline HfO₂ with an oxide layer of 75% Sr and 25% Ti", "family": "dipole layers between amorphous silica and largely crystalline hafnia", "design": {"dopant": "Ti", "codopant": "Sr", "share": 75}, "added_cations_1e14_per_cm2": {"Sr": 5.44, "Ti": 1.81}, "method": "Learned potentials made this structure. NEP89 quenched the two films, and PET-MAD relaxed them, and then, with every mass set to 25 u, melted the middle of the stack at 5000 K, held it at 3200 K for 4.5 ps, cooled it to 1400 K in 9 ps and then to 100 K, and relaxed it. r²SCAN at 500 eV (PAW, Γ point, dipole correction) then relaxed it for up to 12 steps, towards 0.12 eV/Å. Atoms tagged 0 stayed where the potentials put them, and those tagged 2 moved as one body. The undoped stacks' and crystalline oxides' values were calculated beforehand in the DFT code, with the same PAW files. A threshold shift is the vacuum step of a blank, which is the same stack with a layer of HfO₂, less this stack's.", "check_against_measurements": "This method missed its check: for six elements, differences between mean shifts were 0.32 V off, where 0.25 was allowed and predicting no change gives 0.44. That supports a large change's direction, and not its size. The other quantities are unchecked. Measured with Sr alone, in other stacks: the most negative of five caps of unknown dose (Kirsch et al., Applied Physics Letters, 2008), whose shifts were 0.25 to 0.6 V in size (Sivasubramani et al., VLSI Symposium 2007). Measured with Ti alone, in other stacks: about +0.25 V for 1 nm of its oxide (Maeng et al., Applied Physics Letters 96, 082905, 2010).", "limits": "There is no silicon channel, gate metal or fixed charge, and the layer was put at the interface by hand. The potentials have no explicit long-range electrostatics. PET-MAD's energies favour large dipoles more than r²SCAN's do, so it probably exaggerates differences between layers. The slab's free faces can set its gap. The melt's height is fixed by an assumed volume for each oxide, which the added thickness mostly repeats.", "note": "This is one small glass. Its step scatters from glass to glass by 0.6 to 1.2 V, depending on the layer, so only the mean of many is a prediction. A state's shares are as the DFT code divides it among the atoms, and another division would give other shares.", "zero_of_the_shifts": "The blank only adds HfO₂ to HfO₂, which should shift nothing, yet its vacuum step lies 0.26 ± 0.05 V from that of the stack with no layer, for an unknown cause. So the zero of these shifts is unsure by about that much, and those from the blank were mostly more negative than the measured ones.", "threshold_shift_of_all_cells_V": {"mean": -0.927, "standard_error": 0.08, "cells": 128, "mean_from_the_stack_with_no_layer": -0.662}, "r2SCAN": {"vacuum_step_hafnia_less_silica_eV": -0.893, "slab_gap_eV": 3.824, "highest_filled_state_shares": {"Si": 0.04, "O": 0.95, "Hf": 0.0, "Sr": 0.01, "Ti": 0.0}, "lowest_empty_state_shares": {"Si": 0.01, "O": 0.22, "Hf": 0.03, "Sr": 0.01, "Ti": 0.73}, "threshold_shift_V": -0.347, "largest_force_left_eV_per_angstrom": 0.034, "dopants": {"Sr": {"effective_coordination_number": 5.59, "oxygen_bond_angstrom": 2.581, "share_of_its_oxygens_on_Si": 0.68, "share_of_its_oxygens_on_Hf": 0.43}, "Ti": {"effective_coordination_number": 3.88, "oxygen_bond_angstrom": 1.831, "share_of_its_oxygens_on_Si": 0.29, "share_of_its_oxygens_on_Hf": 0.57}}, "Si_O_Si_bridges": 41, "oxygens_on_one_Si": 14, "O_O_bonds": 0}, "structure_from_the_learned_potentials": {"cell_angstrom": [10.5, 10.5, 29.0], "elements": "Si Si O O O O Si Si O Si Si Si O O Si O O O O O Si Si Si O Si Si O O Si Si O Si O O O O O Si Si O O O O O O O O O O O Si O Si O O O Si O O O Si O O O O O O O O Si Si O O O O O Hf Hf Hf O O O Hf O O O O O Hf O Hf O Hf O O O O Hf O O Hf O Hf Hf Hf O O Hf Hf O Hf O O O O O Hf O O O O O Hf Hf Hf O Hf O Hf O O O O O O Hf O O O O O Hf O Hf O Sr Sr Sr O Sr Ti Sr Ti O O O O O O Sr O O", "tags": "111011101000100000101010100111110001000011100110010010100101111001100101112111111212122221212121122212221112112222121112212121122211112222221121111111111111111111", "positions_angstrom": [[2.374, 10.155, 12.844], [8.286, 0.918, 9.226], [1.845, 5.741, 9.595], [2.651, 1.291, 7.244], [3.537, 6.129, 12.84], [7.554, 9.057, 12.415], [4.222, 6.623, 11.491], [8.625, 1.405, 6.134], [10.445, 2.42, 12.335], [2.862, 2.906, 7.174], [1.826, 6.92, 8.527], [10.411, 3.842, 6.085], [5.291, 2.247, 12.463], [6.499, 3.457, 7.408], [7.624, 4.631, 7.452], [4.256, 3.054, 6.253], [7.015, 5.874, 6.628], [8.949, 10.359, 5.712], [5.819, 6.879, 11.844], [7.37, 8.236, 5.586], [0.117, 1.635, 13.766], [3.783, 0.12, 7.282], [2.82, 4.495, 9.947], [3.461, 9.398, 6.25], [7.243, 7.677, 11.693], [7.291, 8.768, 8.792], [8.755, 1.414, 7.778], [1.286, 4.498, 17.952], [0.298, 3.708, 11.441], [8.185, 3.816, 10.186], [5.983, 0.988, 14.573], [9.392, 5.893, 13.16], [2.096, 7.242, 5.381], [6.136, 8.044, 7.902], [7.091, 1.838, 5.648], [3.547, 0.522, 13.49], [9.135, 4.276, 6.998], [0.604, 6.722, 5.868], [6.324, 7.329, 6.439], [3.176, 3.6, 8.633], [2.381, 8.634, 13.355], [3.971, 2.893, 14.687], [7.621, 2.294, 9.82], [7.843, 4.937, 9.016], [9.776, 2.42, 5.503], [7.559, 7.915, 10.107], [1.634, 8.36, 9.325], [1.421, 3.504, 6.668], [3.222, 7.095, 7.704], [9.053, 1.191, 14.169], [3.409, 7.758, 6.226], [8.639, 8.682, 7.833], [7.91, 4.682, 15.627], [4.869, 7.239, 5.717], [4.162, 5.222, 10.547], [10.0, 7.893, 5.604], [8.78, 8.806, 6.185], [2.421, 10.086, 11.173], [7.026, 10.352, 9.04], [7.657, 3.988, 11.656], [4.636, 1.714, 13.821], [8.378, 6.554, 12.067], [0.091, 5.015, 12.418], [5.224, 0.85, 7.057], [3.758, 9.966, 8.742], [9.851, 3.76, 10.148], [1.908, 3.685, 11.054], [0.204, 5.249, 5.248], [0.657, 6.54, 7.486], [2.965, 9.148, 9.941], [5.748, 2.313, 6.536], [9.231, 0.285, 10.337], [3.893, 5.969, 19.624], [6.564, 0.982, 17.723], [8.171, 2.588, 23.747], [8.298, 9.889, 16.388], [7.86, 6.024, 18.584], [5.016, 4.325, 19.66], [5.019, 7.776, 19.534], [1.166, 0.587, 17.928], [8.629, 4.822, 14.169], [2.921, 6.092, 23.74], [10.329, 7.904, 19.668], [0.112, 2.59, 23.69], [1.327, 6.166, 20.035], [8.172, 6.086, 23.742], [2.914, 9.591, 23.744], [0.066, 7.843, 21.733], [9.317, 7.839, 23.319], [0.934, 2.474, 14.83], [6.73, 9.587, 22.219], [3.878, 0.519, 17.741], [9.318, 0.836, 23.322], [0.935, 2.611, 20.085], [7.843, 4.334, 21.93], [8.714, 7.926, 18.259], [9.314, 9.693, 19.891], [4.064, 0.839, 23.32], [5.316, 0.838, 21.735], [7.845, 0.835, 21.933], [0.158, 0.783, 19.59], [5.317, 7.837, 21.733], [4.064, 7.84, 23.316], [4.067, 4.34, 23.321], [7.954, 9.867, 18.421], [6.459, 9.541, 19.76], [8.958, 1.257, 18.546], [1.481, 6.092, 22.213], [2.536, 9.571, 18.158], [6.473, 6.135, 20.143], [6.73, 6.086, 22.218], [7.844, 7.839, 21.931], [5.316, 4.338, 21.736], [0.068, 0.839, 21.734], [3.888, 5.136, 17.057], [0.113, 6.091, 23.687], [2.371, 6.2, 18.055], [3.693, 7.822, 17.953], [10.091, 7.13, 13.855], [2.594, 7.843, 21.925], [2.596, 0.842, 21.928], [4.035, 2.657, 19.319], [6.73, 2.585, 22.22], [7.538, 2.733, 18.354], [1.478, 9.592, 22.214], [6.523, 2.538, 20.061], [4.976, 0.804, 19.352], [0.108, 9.592, 23.689], [1.481, 2.591, 22.216], [2.919, 2.591, 23.745], [6.361, 5.147, 15.382], [1.315, 9.559, 20.056], [9.336, 6.148, 19.94], [6.371, 4.447, 18.138], [5.355, 9.587, 23.687], [9.318, 4.336, 23.317], [5.361, 2.587, 23.693], [5.363, 6.091, 23.693], [8.166, 9.588, 23.752], [2.595, 4.341, 21.93], [6.185, 7.179, 17.839], [0.179, 4.468, 19.614], [0.067, 4.337, 21.731], [7.624, 1.051, 15.604], [3.837, 7.946, 10.615], [10.03, 7.938, 16.055], [5.81, 4.535, 12.978], [10.042, 8.994, 11.696], [1.926, 6.571, 15.802], [2.153, 4.62, 14.184], [5.247, 6.196, 16.514], [7.373, 1.105, 12.092], [2.868, 7.937, 15.051], [3.954, 9.564, 19.793], [8.916, 4.055, 18.785], [7.874, 3.078, 16.166], [4.622, 7.366, 15.328], [8.598, 5.707, 16.652], [2.332, 9.257, 16.078], [2.565, 2.435, 16.945], [0.862, 0.221, 13.23], [1.023, 7.841, 18.048]]}, "structure_after_r2SCAN": {"cell_angstrom": [10.5, 10.5, 29.0], "elements": "Si Si O O O O Si Si O Si Si Si O O Si O O O O O Si Si Si O Si Si O O Si Si O Si O O O O O Si Si O O O O O O O O O O O Si O Si O O O Si O O O Si O O O O O O O O Si Si O O O O O Hf Hf Hf O O O Hf O O O O O Hf O Hf O Hf O O O O Hf O O Hf O Hf Hf Hf O O Hf Hf O Hf O O O O O Hf O O O O O Hf Hf Hf O Hf O Hf O O O O O O Hf O O O O O Hf O Hf O Sr Sr Sr O Sr Ti Sr Ti O O O O O O Sr O O", "tags": "111011101000100000101010100111110001000011100110010010100101111001100101112111111212122221212121122212221112112222121112212121122211112222221121111111111111111111", "positions_angstrom": [[2.508, 10.261, 12.794], [8.278, 0.926, 9.222], [1.878, 5.742, 9.588], [2.651, 1.291, 7.244], [3.653, 6.224, 12.838], [7.646, 9.122, 12.389], [4.309, 6.677, 11.462], [8.625, 1.405, 6.134], [10.551, 2.503, 12.282], [2.862, 2.906, 7.174], [1.826, 6.92, 8.527], [10.411, 3.842, 6.085], [5.444, 2.342, 12.355], [6.499, 3.457, 7.408], [7.624, 4.631, 7.452], [4.256, 3.054, 6.253], [7.015, 5.874, 6.628], [8.949, 10.359, 5.712], [5.901, 6.943, 11.812], [7.37, 8.236, 5.586], [0.266, 1.741, 13.717], [3.783, 0.12, 7.282], [2.891, 4.523, 9.933], [3.461, 9.398, 6.25], [7.33, 7.736, 11.689], [7.291, 8.768, 8.792], [8.755, 1.414, 7.778], [1.822, 4.692, 17.763], [0.395, 3.748, 11.334], [8.256, 3.821, 10.163], [6.147, 1.131, 14.504], [9.621, 5.988, 13.03], [2.096, 7.242, 5.381], [6.136, 8.044, 7.902], [7.091, 1.838, 5.648], [3.695, 0.65, 13.381], [9.135, 4.276, 6.998], [0.604, 6.722, 5.868], [6.324, 7.329, 6.439], [3.176, 3.6, 8.633], [2.584, 8.734, 13.268], [4.158, 3.039, 14.565], [7.644, 2.314, 9.814], [7.843, 4.937, 9.016], [9.776, 2.42, 5.503], [7.614, 7.923, 10.094], [1.639, 8.357, 9.341], [1.421, 3.504, 6.668], [3.222, 7.095, 7.704], [9.217, 1.292, 14.104], [3.409, 7.758, 6.226], [8.639, 8.682, 7.833], [8.325, 4.777, 15.502], [4.869, 7.239, 5.717], [4.22, 5.278, 10.521], [10.0, 7.893, 5.604], [8.78, 8.806, 6.185], [2.455, 10.153, 11.122], [7.026, 10.352, 9.04], [7.805, 4.021, 11.655], [4.798, 1.825, 13.718], [8.458, 6.617, 12.088], [0.256, 5.146, 12.177], [5.224, 0.85, 7.057], [3.758, 9.966, 8.742], [9.921, 3.735, 10.054], [2.014, 3.669, 11.014], [0.204, 5.249, 5.248], [0.657, 6.54, 7.486], [2.979, 9.16, 9.932], [5.748, 2.313, 6.536], [9.258, 0.312, 10.308], [4.47, 6.162, 19.486], [7.06, 1.154, 17.604], [8.766, 2.774, 23.568], [8.647, 10.008, 16.238], [8.424, 6.198, 18.419], [5.582, 4.51, 19.495], [5.587, 7.95, 19.374], [1.678, 0.712, 17.726], [9.073, 4.842, 14.066], [3.516, 6.278, 23.562], [10.907, 8.076, 19.496], [0.708, 2.776, 23.511], [1.907, 6.344, 19.853], [8.768, 6.272, 23.563], [3.509, 9.777, 23.566], [0.661, 8.029, 21.554], [9.912, 8.025, 23.141], [1.108, 2.59, 14.747], [7.326, 9.773, 22.041], [4.402, 0.733, 17.589], [9.913, 1.022, 23.143], [1.51, 2.779, 19.886], [8.439, 4.52, 21.752], [9.293, 8.092, 18.083], [9.892, 9.85, 19.73], [4.66, 1.025, 23.141], [5.912, 1.024, 21.556], [8.441, 1.021, 21.755], [0.716, 0.947, 19.409], [5.912, 8.023, 21.554], [4.66, 8.026, 23.138], [4.662, 4.526, 23.143], [8.503, 10.013, 18.288], [7.035, 9.718, 19.632], [9.486, 1.406, 18.406], [2.076, 6.278, 22.035], [3.101, 9.741, 17.971], [7.057, 6.327, 19.971], [7.326, 6.272, 22.04], [8.44, 8.025, 21.753], [5.912, 4.524, 21.558], [0.663, 1.025, 21.555], [4.455, 5.323, 16.951], [0.709, 6.277, 23.508], [2.92, 6.386, 17.907], [4.264, 7.986, 17.78], [10.373, 7.231, 13.671], [3.19, 8.029, 21.747], [3.191, 1.028, 21.75], [4.579, 2.848, 19.192], [7.325, 2.771, 22.041], [8.112, 2.91, 18.203], [2.073, 9.778, 22.036], [7.078, 2.723, 19.897], [5.519, 1.0, 19.204], [0.704, 9.778, 23.51], [2.076, 2.777, 22.038], [3.515, 2.777, 23.567], [6.801, 5.295, 15.237], [1.901, 9.745, 19.876], [9.918, 6.315, 19.76], [6.943, 4.624, 17.996], [5.951, 9.773, 23.509], [9.913, 4.522, 23.138], [5.957, 2.773, 23.515], [5.958, 6.277, 23.514], [8.761, 9.774, 23.574], [3.191, 4.527, 21.752], [6.746, 7.373, 17.674], [0.749, 4.637, 19.443], [0.662, 4.523, 21.553], [7.804, 1.14, 15.554], [3.883, 7.985, 10.591], [10.53, 8.122, 15.865], [5.94, 4.617, 12.967], [10.17, 9.07, 11.651], [2.377, 6.702, 15.68], [2.207, 4.743, 14.108], [5.749, 6.424, 16.362], [7.523, 1.188, 12.109], [3.324, 8.021, 14.861], [4.528, 9.74, 19.61], [9.491, 4.214, 18.621], [8.251, 3.184, 16.039], [5.102, 7.506, 15.102], [9.068, 5.817, 16.479], [2.911, 9.375, 15.902], [3.027, 2.613, 16.834], [1.004, 0.307, 13.216], [1.584, 8.026, 17.87]]}, "run_times": ["melt and quench of 2 cells with the learned potential PET-MAD, 64 runs (162 atoms): 2,042 to 5,028 s each on 4 vCPUs (AMD EPYC, Intel Xeon).", "r²SCAN relaxation, 128 runs (162 atoms): 118 to 1,230 s each on 16 vCPUs (AMD EPYC, Intel Xeon).", "HSE06 single point, 4 runs (162 atoms): 370 to 527 s each on 16 vCPUs (AMD EPYC)."]}